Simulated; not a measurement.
{"formula": "RbSrHgBr5", "space_group": "C2/c", "property": "relaxed structure and formation energy", "method": {"name": "r²SCAN+rVV10", "program": "dft"}, "notes": ["A learned potential took the relaxation's first steps, and DFT finished it. No distortion of lower symmetry was looked for, except any that an order of spins or orbitals brings, so the crystal may be unstable against one.", "The values with spin–orbit coupling rest on a further run, with no atom moved. All the others leave it out.", "The hull is built from a list of measured and predicted phases of these elements, in the same method. Most of those were relaxed by a learned potential and then loosely by DFT, which in a few left the potential's cell as it was.", "A label such as Br1 counts that element's sites, in the structure's order.", "The formation energy is relative to bcc Rb, fcc Sr (ferromagnetic in r²SCAN+rVV10, unlike the real metal; the moments lower that metal by about 8 meV per Sr atom), solid Hg and solid Br₂.", "Our list of phases has no other structure of this formula, so none was compared.", "The gap of a halide in r²SCAN+rVV10 is typically 25 to 35% too narrow, by our tests."], "values": {"formation_energy_eV_per_atom": -1.567, "energy_above_hull_meV_per_atom": 69, "cohesive_energy_eV_per_atom": 2.93, "band_gap_eV": 2.89, "gap_is_direct": true, "least_direct_gap_eV": 2.89, "density_g_per_cm3": 4.25, "volume_Å3_per_atom": 37.8, "magnetic_order": "none", "formation_energy_with_spin_orbit_eV_per_atom": -1.565, "band_gap_with_spin_orbit_eV": 2.79, "least_direct_gap_with_spin_orbit_eV": 2.79, "dimensions_of_bonding": 3, "is_polar": false, "nearest_neighbours_Å": {"Hg–Br": 2.62, "Sr–Br": 2.92, "Rb–Br": 3.33}, "neighbours": {"Rb": "9 Br (5 at 3.33 to 3.49 and 4 at 3.98 to 4.17 Å)", "Sr": "6 Br (2 at 2.92, 2 at 3.07 and 2 at 3.09 Å) [SrBr₆ octahedron, angles 80 to 100°]", "Hg": "4 Br (2 at 2.62 and 2 at 2.67 Å) [HgBr₄ tetrahedron, angles 97 to 118°]", "Br1": "2 Sr at 2.92 Å (129° apart) and 1 Rb at 3.33 Å", "Br2": "1 Hg at 2.62 Å, 1 Sr at 3.07 Å and 2 Rb at 3.40 and 3.98 Å", "Br3": "1 Hg at 2.67 Å, 1 Sr at 3.09 Å and 2 Rb at 3.49 and 4.17 Å"}, "lowest_mixture_of_other_formulas": [{"formula": "RbSr2Br5", "space_group": "P2_1/c", "share_of_atoms": 0.5, "formation_energy_eV_per_atom": -2.347, "structure_is_from": "the Materials Project"}, {"formula": "RbHgBr3", "space_group": "Pnma", "share_of_atoms": 0.312, "formation_energy_eV_per_atom": -1.157, "structure_is_by_analogy": true}, {"formula": "HgBr2", "space_group": "Cmc2_1", "share_of_atoms": 0.188, "formation_energy_eV_per_atom": -0.542, "structure_is_from": "the Materials Project"}], "energy_above_that_mixture_meV_per_atom": 69}, "structure": {"cell": {"a": 9.613, "b": 12.911, "c": 10.535, "beta": 112.3}, "sites": [["Rb", "4e", 0, 0.3555, 0.25], ["Sr", "4a", 0, 0, 0], ["Hg", "4e", 0, 0.6824, 0.25], ["Br", "4e", 0, 0.0974, 0.25], ["Br", "8f", 0.1307, 0.2135, 0.6123], ["Br", "8f", 0.1764, 0.435, 0.9578]], "relaxed_in": "r²SCAN+rVV10", "before_relaxation": {"source": "a calculated one from the Alexandria database", "space_group": "C2/c", "cell": {"a": 10.001, "b": 13.287, "c": 10.96, "beta": 113.88}, "sites": [["Rb", "4e", 0, 0.3447, 0.25], ["Sr", "4a", 0, 0, 0], ["Hg", "4e", 0, 0.6828, 0.25], ["Br", "4e", 0, 0.0885, 0.25], ["Br", "8f", 0.1217, 0.2117, 0.6141], ["Br", "8f", 0.1779, 0.4421, 0.9423]]}}, "notes_on_the_results": {"notes": ["Through its 6 Br, Sr shares corners with 2 Sr (Sr–Br–Sr 129°) and 4 Hg. Through its 4 Br, Hg shares corners with 4 Sr. That count leaves out Rb.", "No moments survive from a start with parallel spins.", "The band gap is direct, at Γ."], "on_the_method": {"known_error": "On compounds with a large volume per atom in our tests, it missed measured formation enthalpies by 0.06 eV per atom and volumes by 1.7% on average. Its competing phases and elements may have used any of our builds. Put on one zero, their energies agreed within 0.13 meV per atom in nine of ten, but about one magnetic run in fifty ended in another state."}}, "run_times": {"relaxation_and_ground_state": ["The learned potential PET-MAD, first guess at the structure, which DFT may not use (16 atoms): 13 s on 4 vCPUs (AMD EPYC).", "r²SCAN+rVV10 single point (16 atoms, 18 k-points, spin-polarised): 11 s on 16 vCPUs (Intel Xeon).", "r²SCAN+rVV10 single point (16 atoms, 12 k-points): 17 s on 4 vCPUs (Intel Xeon).", "r²SCAN+rVV10 relaxation, 2 runs (16 atoms): 20 s (18 k-points, 7 steps) and 28 s (84 k-points, 2 steps) on 16 vCPUs (Intel Xeon).", "r²SCAN+rVV10 single point with band energies (16 atoms, 18 k-points, bands at 58 k-points): 9 s on 16 vCPUs (AMD EPYC).", "r²SCAN+rVV10 single point with band energies (16 atoms, 18 k-points, bands at 5 k-points): 24 s on 4 vCPUs (Intel Xeon).", "r²SCAN+rVV10+SOC single point with band energies (16 atoms, 12 k-points, bands at 9 k-points): 28 s on 16 vCPUs (Intel Xeon).", "Together these used 29 vCPU-minutes."]}}